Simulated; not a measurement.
{"property": "core-level binding energies and their shifts (XPS)", "surface": "Ru(0001), with a quarter layer of O in hcp hollows (2×2)", "species": "TiI4 (titanium tetraiodide), after a reaction on the surface. It is split into ITi (bonded to the surface's O and Ru) and 3 × I (bonded to the surface's Ru). Within the adsorbate 3 I–Ti bonds opened. Within the slab 4 Ru–O bonds opened and 1 Ru–O bond formed.", "structure_from": "r²SCAN+rVV10 in our DFT code relaxed it, after a search with a learned potential. That search was for the whole adsorbate and met this product on the way, so other products may lie lower, and the barrier to it wasn't calculated. In that functional it lies at -5.97 eV from the clean slab and the free adsorbate.", "series": ["Core levels of the products of the adsorption of compounds of Ti on Ru(0001), with a quarter layer of O in hcp hollows (2×2), changing the ligands", "Core levels of the products of the adsorption of the compounds MI4 on Ru(0001), with a quarter layer of O in hcp hollows (2×2), changing the central atom M", "Core levels of the products of the adsorption of TiI4 on the metals, nitrides and oxides that meet in selective deposition, changing the surface", "Core levels of the products of the adsorption of TiI4 on Ru(0001), changing how the surface is ended"], "slab": "The slab was cut from the bulk crystal, with 4 atomic layers. The lowest 2 are held at the bulk's places. Here its cell has 64 Ru, 4 O, Ti and 4 I in all, on 1.01 nm², which makes 0.99 of the added species per nm².", "definition": "A binding energy is the energy that takes one electron out of that atom's core shell, with the other electrons relaxed and the nuclei held, as in the main line of an X-ray photoelectron spectrum (XPS). It counts from the Fermi level. For a shift from a gas, the clean face's work function is added. A shift is this line less the other, so that a positive one is a higher binding energy. Its initial-state part is the change in the depth of the shell's Kohn–Sham level without a hole, and its final-state part is the rest, which is negative where the hole is better screened. Satellites, multiplets and vibrations are left out.", "method": "Plane-wave PAW DFT in VASP 6.6.1, in r²SCAN, RPBE and PBEsol, all on that one structure, with a cutoff of 450 eV, real-space projectors, Gaussian smearing of 0.15 eV, a shifted 3×3 mesh, and the Coulomb kernel cut off across the vacuum. The PAW files are Ru, O, Ti_sv and I. Each energy is the difference of two self-consistent total energies, with and without the hole (ΔSCF). The hole is spherical and has no spin, and the rest of the core is frozen. The runs have no spin. The electron goes to the Fermi level. Our own classical correction, for a charge and its mirror image with the calculated dipole, takes out the repulsion of the hole's periodic images. Charges are Bader's, from critic2, and count the hole's own. They're only a rough guide to a shift, since a hole makes its atom's basin swell, and the border between two atoms of one element moves easily. So a species' gain of Bader electrons overstates what the hole draws from the slab, most of all where its atom is bonded to the surface. A bond here is a distance within about 0.4 Å of the sum of two covalent radii.", "scale": "The calculation gives only differences, so each functional is made to match one measured line of each element, which no shift depends on: Ti 2p3/2 at 453.8 eV from the Fermi level in titanium (as given by the X-Ray Data Booklet); I 3d5/2 at 627.56 eV in HI gas (as given by Beach, 1985); Ru 3d5/2 at 280 eV from the Fermi level in ruthenium (as given by the X-Ray Data Booklet); O 1s at 539.9 eV in H2O gas (as given by Ozaki et al., 2016).", "known_errors": "Our lab check was on faces of metals, clean and with atoms or small molecules. r²SCAN missed 19 measured shifts of the substrate's own top atoms by 0.07 eV on average, or 20% of their mean size (RPBE by 0.06 eV and PBEsol by 0.06 eV), and by 0.1 at most, and had the right sign in 15 of the 15 of 0.2 eV or more. It missed 34 binding energies by 0.20 eV on average, or 0.05% (RPBE by 0.26 eV and PBEsol by 0.27 eV), and by 0.7 at most. In a change of those from one species or surface to another it missed by 0.29 eV, or 23% of the changes' mean size. That met our own marks. It had no case like this one, with such a species on this sort of substrate, so these values' errors may be larger. A transition metal's own line in a compound is less sure: r²SCAN missed 6 measured shifts of Ti, Cr, Fe and Co between gases by 0.45 eV on average, or 18% (HSE06 by 0.30 eV). The scale of Ti is set in a metallic crystal, and carries over to other materials less well. On such scales r²SCAN's binding energies of gases were off from measurements by -0.1 to +0.1 eV for Sn, -1.2 to -0.3 eV for Ti, -1.1 to -0.3 eV for Cr, +0.3 to +0.4 eV for Fe and +0.2 to +0.9 eV for Co (at most 0.3%), and no other element was tested. A distance between such a line and another element's has that error too, and shifts between like compounds should be surer. On the molecules by which we chose the PAW files, r²SCAN's shifts differed on average from those of all-electron PySCF, whose whole core relaxes, by 0.09 eV for Ti (3%; 3 molecules; 0.10 eV in the final-state part alone), 0.05 eV for I (1%; 3 molecules; 0.32 eV in the final-state part alone), 0.34 eV for Ru (5%; 3 molecules; 0.07 eV in the final-state part alone) and 0.03 eV for O (2%; 8 molecules; 0.05 eV in the final-state part alone). In tests on Al, Cu or Ru, a line moved by 0.02 eV on average and 0.07 at most with the holes twice as far apart, at the same coverage (6 holes, in PBEsol); by 0.01 eV on average and 0.02 at most with a finer k-mesh (6 holes, in PBEsol); by 0.04 eV on average and 0.14 at most with a cutoff of 600 eV and exact projectors (6 holes, in r²SCAN). At the top of a tall species the holes' distance moved one by 0.11 eV. No thicker slab of a metal was tested. No shift of a surface species from a free molecule was checked against measurements, and such a one also has the error of the face's vacuum level. The lines are for this coverage, and include the field of the species in the other cells. In three PBEsol tests outside metals, a quarter of the coverage moved a line by 0.14 to 0.37 eV, or 14 to 27% of the species' change to the vacuum level. A line also depends on its structure: bonds 0.02 Å shorter moved one molecule's Hf 4f by 0.22 eV.", "not_calculated": "The lines of 2 further sorts of atom in or beside the species.", "substrate": {"about": "Its own lines are of a hole in a supercell of 96 atoms of the bulk crystal, at the slab's calculated lattice. The scales' crystals have lattices of their own, so even a pure metal's line can differ a little from the one that sets its scale.", "binding_energy_eV": {"Ru 3d5/2": {"r²SCAN": 279.99, "RPBE": 280.0, "PBEsol": 279.99}}, "clean_face's_work_function_eV": {"r²SCAN": 5.21, "RPBE": 5.02, "PBEsol": 5.3}, "work_function_with_the_species_in_r²SCAN_eV": 5.17}, "lines": [{"line": "Ti 2p3/2", "atom": "Ti1", "which_is": "Ti in ITi, bonded to I, and to 2 O and 2 Ru of the surface", "atoms_like_it_with_itself": 1, "bond_lengths_ang": {"I": [2.64], "surface O": [1.72, 1.84], "surface Ru": [2.59, 3.03]}, "height_over_the_clean_face's_outermost_heavy_atom_ang": 1.1, "doubt": "So cases with and without spin compare poorly.", "binding_energy_eV": {"RPBE": 454.74, "PBEsol": 454.7}, "shifts": [{"from": "free TiI4's Ti bonded to 4 I", "eV": {"RPBE": -3.01, "PBEsol": -2.82}, "initial-state_part_in_r²SCAN_eV": -1.11, "final-state_part_in_r²SCAN_eV": -1.99}], "in_r²SCAN": {"bader_charge_without_and_with_the_hole_e": [1.83, 1.48], "species'_gain_of_bader_electrons_with_the_hole": 1.26, "correction_for_the_hole's_images_already_included_eV": 0.0}}, {"line": "I 3d5/2", "atom": "I2", "which_is": "I, bonded to 3 Ru of the surface", "atoms_like_it_with_itself": 3, "bond_lengths_ang": {"surface Ru": [2.68, 2.71, 2.8]}, "height_over_the_clean_face's_outermost_heavy_atom_ang": 1.1, "binding_energy_eV": {"r²SCAN": 619.66, "RPBE": 619.76, "PBEsol": 619.79}, "shifts": [{"from": "free TiI4's I bonded to Ti", "eV": {"r²SCAN": -1.28, "RPBE": -1.3, "PBEsol": -1.08}, "initial-state_part_in_r²SCAN_eV": 1.17, "final-state_part_in_r²SCAN_eV": -2.45}], "in_r²SCAN": {"bader_charge_without_and_with_the_hole_e": [-0.06, 0.15], "species'_gain_of_bader_electrons_with_the_hole": 0.84, "range_of_the_like_atoms'_initial-state_shifts_from_this_one_eV": [-0.15, 0.31], "correction_for_the_hole's_images_already_included_eV": 0.0}}, {"line": "I 3d5/2", "atom": "I3", "which_is": "I in ITi, bonded to Ti", "atoms_like_it_with_itself": 1, "bond_lengths_ang": {"Ti": [2.64]}, "height_over_the_clean_face's_outermost_heavy_atom_ang": 3.5, "binding_energy_eV": {"r²SCAN": 619.0, "RPBE": 619.1, "PBEsol": 619.09}, "shifts": [{"from": "free TiI4's I bonded to Ti", "eV": {"r²SCAN": -1.94, "RPBE": -1.95, "PBEsol": -1.78}, "initial-state_part_in_r²SCAN_eV": -0.59, "final-state_part_in_r²SCAN_eV": -1.35}], "in_r²SCAN": {"bader_charge_without_and_with_the_hole_e": [-0.58, 0.04], "species'_gain_of_bader_electrons_with_the_hole": 0.79, "correction_for_the_hole's_images_already_included_eV": -0.15}}, {"line": "Ru 3d5/2", "atom": "Ru4", "which_is": "surface Ru bonded to 9 Ru, and to I and Ti of the species", "atoms_like_it_with_itself": 1, "bond_lengths_ang": {"Ru": "2.59 to 2.76", "species I": [2.68], "species Ti": [3.03]}, "height_over_the_clean_face's_outermost_heavy_atom_ang": -1.2, "binding_energy_eV": {"r²SCAN": 279.77, "RPBE": 279.79, "PBEsol": 279.8}, "shifts": [{"from": "the substrate's own line", "eV": {"r²SCAN": -0.23, "RPBE": -0.21, "PBEsol": -0.2}, "initial-state_part_in_r²SCAN_eV": -0.22, "final-state_part_in_r²SCAN_eV": -0.01}], "in_r²SCAN": {"bader_charge_without_and_with_the_hole_e": [-0.08, -0.35], "correction_for_the_hole's_images_already_included_eV": 0.0}}, {"line": "O 1s", "atom": "O5", "which_is": "surface O bonded to Ru, and to Ti of the species", "atoms_like_it_with_itself": 1, "bond_lengths_ang": {"Ru": [2.05], "species Ti": [1.72]}, "height_over_the_clean_face's_outermost_heavy_atom_ang": 0.9, "binding_energy_eV": {"r²SCAN": 529.29, "RPBE": 529.35, "PBEsol": 529.56}, "in_r²SCAN": {"bader_charge_without_and_with_the_hole_e": [-0.97, -0.67], "correction_for_the_hole's_images_already_included_eV": -0.01}}, {"line": "Ru 3d5/2", "atom": "Ru6", "which_is": "surface Ru bonded to 9 Ru, and to I of the species", "atoms_like_it_with_itself": 5, "bond_lengths_ang": {"Ru": "2.55 to 2.76", "species I": [2.76]}, "height_over_the_clean_face's_outermost_heavy_atom_ang": -1.2, "binding_energy_eV": {"r²SCAN": 279.67, "RPBE": 279.7, "PBEsol": 279.71}, "shifts": [{"from": "the substrate's own line", "eV": {"r²SCAN": -0.32, "RPBE": -0.3, "PBEsol": -0.28}, "initial-state_part_in_r²SCAN_eV": -0.27, "final-state_part_in_r²SCAN_eV": -0.05}], "in_r²SCAN": {"bader_charge_without_and_with_the_hole_e": [0.09, -0.21], "range_of_the_like_atoms'_initial-state_shifts_from_this_one_eV": [-0.11, 0.07], "correction_for_the_hole's_images_already_included_eV": 0.0}}, {"line": "Ru 3d5/2", "atom": "Ru7", "which_is": "surface Ru bonded to O and 9 Ru, and to Ti of the species", "atoms_like_it_with_itself": 1, "bond_lengths_ang": {"O": [2.11], "Ru": "2.58 to 2.74", "species Ti": [2.59]}, "height_over_the_clean_face's_outermost_heavy_atom_ang": -1.2, "binding_energy_eV": {"r²SCAN": 279.88, "RPBE": 279.89, "PBEsol": 279.9}, "shifts": [{"from": "the substrate's own line", "eV": {"r²SCAN": -0.11, "RPBE": -0.1, "PBEsol": -0.1}, "initial-state_part_in_r²SCAN_eV": -0.11, "final-state_part_in_r²SCAN_eV": 0.0}], "in_r²SCAN": {"bader_charge_without_and_with_the_hole_e": [0.0, -0.28], "correction_for_the_hole's_images_already_included_eV": 0.0}}], "agreement_of_the_functionals": {"shifts_whose_sign_they_agree_on": 5, "shifts_whose_sign_they_disagree_on": 0, "other_shifts_within_0.1_eV_of_zero_in_one_or_more": 1, "their_mean_span": "0.12 eV, or 11% of the shifts' mean size"}, "clean_face's_top_atoms'_binding_energies_in_r²SCAN_eV": ["O bonded to 3 Ru, 0.0 Å deep: 530.12", "Ru bonded to O and 9 Ru, 1.1 Å deep: 280.10", "Ru bonded to 9 Ru, 1.2 Å deep: 279.49", "Ru bonded to 12 Ru, 3.2 Å deep: 280.20"], "structure": {"about": "In Å, with z along the outward normal. The atoms with lines are numbered, and the rest of the species and the slab's nearest atoms follow.", "cell_ang": [[10.788, 0.0, 0.0], [-5.394, 9.343, 0.0], [0.0, 0.0, 21.0]], "atoms": ["Ti1 0.00 0.00 0.00", "I2 -0.85 -4.35 0.00", "I3 0.96 0.55 2.40", "Ru4 1.66 -1.16 -2.25", "O5 -1.09 -1.30 -0.24", "Ru6 -1.05 3.53 -2.32", "Ru7 0.30 1.18 -2.29", "I 0.28 4.16 0.01", "I 2.96 -1.98 -0.06", "O -1.04 1.36 -0.67", "Ru -1.04 -1.21 -2.29", "Ru 0.30 4.29 -4.35", "Ru -2.40 4.27 -4.36", "Ru 0.31 -0.39 -4.35", "Ru 1.67 1.92 -4.35", "Ru 2.98 -0.37 -4.33", "Ru -1.06 1.95 -4.38", "Ru 0.25 5.79 -2.22", "Ru 2.91 1.13 -2.25", "Ru 1.65 -2.73 -4.35", "Ru 1.60 3.47 -2.29", "Ru -3.70 3.51 -2.32", "Ru 4.32 -1.19 -2.32", "Ru 2.99 -3.51 -2.31", "Ru -1.04 -5.83 -2.22", "Ru 0.30 -3.56 -2.31", "Ru -2.41 1.12 -2.23", "Ru -2.33 -3.55 -2.24", "O -3.73 -2.62 -1.15", "Ru -3.74 -1.05 -2.25", "O 4.35 1.83 -1.11"]}, "run_times": ["the ground state of a slab in VASP, in PBEsol and then RPBE and then r²SCAN (73 atoms): 2,108 s on 16 vCPUs (AMD EPYC).", "a core hole of a slab in VASP, in PBEsol and then RPBE and then r²SCAN, 7 runs (73 atoms): 1,778 to 2,414 s each on 16 vCPUs (AMD EPYC, Intel Xeon)."]}